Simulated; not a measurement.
{"formula": "CuGa3As2Se2", "space_group": "P-4m2", "property": "point defect", "of": {"defect": "Mn on Cu's site"}, "method": {"name": "HSE06 supercell at one k-point, with the atoms held where r²SCAN left them after a search in PBEsol, and corrected for its size", "program": "VASP 6.6.1, with our DFT code for the band gap and the permittivities, and pydefect 0.10.1 for the correction", "known_error": "Twelve levels of V to Ni in five semiconductors, none an oxide or halide, lay 0.2 eV too near the valence band on average and up to 0.75."}, "notes": ["Charges from +4 to 0 were calculated, in a supercell of 64 atoms whose images lie 11.2 Å apart. There, at one mean-value k-point, away from Γ, VASP relaxed 26 defect structures with PBEsol, and then, with r²SCAN, the best at each charge that the defect held. A relaxation stops, often at its first step in the second functional, once it is predicted to gain under 4 meV more in the first or 8 meV in the second, and that gain is counted. One that runs out of steps may have up to 50 meV left. The size correction (after Kumagai and Oba) uses a static permittivity of 11.5 to 12.3 by axis, from our DFT code's perturbation theory with r²SCAN. That functional gives this crystal a direct gap of only 0.30 eV, so the permittivity is a rough one, from a coarse k-mesh that avoids the points of high symmetry.", "Where Mn has a partly filled d or f shell, its levels are less sure, since its structures and spins are r²SCAN's, and a hybrid too can misplace such a shell.", "Only the nearest neighbours are listed, so longer bonds may be left out.", "The remaining notes are on the crystal's structure and ground state.", "r²SCAN puts Cu's and Ag's filled d levels too high, so such a compound's gap is typically 0.6 to 1.1 eV too narrow, and can close."], "caution": "Some of these results are doubtful; see the notes after them.", "values": {"host_band_gap_eV": 0.97, "stable_charges": [1, 0], "further_charges_may_be_stable": true, "transition_levels": [{"charges": "+1/0", "above_valence_band_eV": null, "below_conduction_band_eV": null}]}, "structure": {"cell": {"a": 3.976, "c": 11.282}, "sites": [["Cu", "1a", 0, 0, 0], ["Ga", "1d", 0, 0, 0.5], ["Ga", "2f", 0.5, 0.5, 0.2484], ["As", "2g", 0, 0.5, 0.3737], ["Se", "2g", 0, 0.5, 0.8801]], "relaxed_in": "r²SCAN", "starting_structure": "a calculated one, made by putting other elements into a structure from the Materials Project or the Crystallography Open Database and relaxing it with the learned potential PET-OMat"}, "ground_state": {"method": "r²SCAN", "program": "our DFT code", "energy_above_hull_meV_per_atom": 9, "magnetic_order": "none"}, "notes_on_the_results": {"notes": ["VASP then ran HSE06 on two of the defect's structures and on the perfect cell, with the atoms held. Those are the states that were stable in r²SCAN or might become so, and the hybrid hasn't tested any other charge. The valence-band top is the perfect cell's highest level, moved by r²SCAN's step from its k-point to the true top, and the gap of 1.0 eV is HSE06's by our DFT code.", "As the Fermi level rises through the gap, the defect's charge goes from +1 to 0. (+1/0) isn't settled: at a charge of 0, a further electron may well be held like the one before it, but this method can't show by how much. It isn't known whether the defect can turn negative.", "Counting from the valence-band top, the study from r²SCAN's energies, in the same gap, has (+1/0) not settled.", "At a charge of +1, with five unpaired electrons and 97% of the atoms' spin on one Mn, it has 4 Se at 2.52 Å, where Cu had 4 Se at 2.40 Å.", "In HSE06 some of the charge is in a band at a charge of 0, so that state is left out.", "These further numbers aren't settled. A state at a charge of 0 isn't counted, since some of the charge is in a band. If it is counted, then by HSE06's own states, at +1 and 0, (+1/0) lies 0.56 eV inside the conduction band. The energy of so spread an electron depends on the cell. At its one k-point, the perfect crystal's lowest empty level lies 0.81 eV above the conduction-band bottom, and the electron gains up to 0.09 eV by exchange with itself."]}, "run_times": {"this_property": ["Our DFT code, r²SCAN single point (8 atoms, 50 k-points): 9 s on 4 vCPUs (AMD EPYC).", "Our DFT code, HSE06 single point with band energies, 2 runs (8 atoms, 147 k-points): 71 s (bands at 2 k-points) and 2.4 min (bands at 5 k-points) on 16 vCPUs (AMD EPYC).", "Our DFT code, HSE06 single point (8 atoms, 147 k-points): 47 s on 16 vCPUs (AMD EPYC).", "Our DFT code, r²SCAN single point with band energies (8 atoms, 150 k-points, bands at 4 k-points): 14 s on 4 vCPUs (AMD EPYC).", "Our DFT code, r²SCAN DFPT permittivity and Born charges with their ground state (8 atoms, 50 k-points): 4.5 min on 4 vCPUs (AMD EPYC).", "Our DFT code, r²SCAN DFPT Γ-point phonons with their ground state (8 atoms, 50 k-points): 24 min on 4 vCPUs (AMD EPYC).", "pydefect, finite-size charge corrections, 24 runs: 2 to 3 s each on 4 vCPUs, summing to 52 s.", "Its runs, timed or not, include those on the perfect crystal, and the semilocal search for the defect's structures."]}}